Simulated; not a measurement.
{"title": "On bare anatase TiO₂(101), SiBr₄ converts the oxide: one Ti atom leaves with Br ligands, and the rest of the reagent stays", "sort": "conversion", "process": "A model of a step in thermal atomic layer etching. Materials and reagents are varied systematically, so this pair needn't be a known or workable etch.", "surface": "bare anatase TiO₂(101). The reacting atom is one of the top Ti atoms, chosen for its low coordination. It starts with 5 O as neighbours.", "notation": "Each energy is that of its equation's right side less the left, so it's negative where energy is released. What isn't in square brackets is a gas.", "series": [{"series": "On oxides, SiBr₄ converts the oxide: a metal atom leaves with Br ligands, and the rest of the reagent stays", "what_changes": "the surface", "here": "bare anatase TiO₂(101)"}], "method": {"slab": "The slab was cut from the bulk crystal, with 4 corrugated layers, of which the lowest is held. Its back is bare and relaxed. For this record DFT relaxed all but the 48 held atoms of the slab's 192 (Ti₆₄O₁₂₈), in a periodic cell of 12.73 by 12.73 Å at 107° (1.55 nm²) that is 32.5 Å high.", "dft": "Plane-wave PAW DFT in our DFT code, with a cutoff of 570 eV (around which the plane waves fade out), the Γ point alone, Gaussian smearing of 0.02 eV and a dipole correction. Each gas is one molecule in a box, at the same cutoff. Structures were converged on r²SCAN+rVV10's own forces, to 0.03 eV/Å unless a doubt says otherwise, by our optimiser, in which a learned potential only chooses the next point. Each energy is then a single point with a search for lower electronic states, magnetic ones included. The values in HSE06-D3(BJ), rev-vdW-DF2, RPBE and ωB97M-V are such single points on r²SCAN+rVV10's structures, and not those methods' own minima or saddles. RPBE has no dispersion term, so can put a state that dispersion binds, as it does a large adsorbed molecule, far too high. VASP 6.6.1 repeated r²SCAN+rVV10's single points, with its own PAW datasets and a cutoff of 600 eV.", "search": "Each changed surface was searched with the potential PET-MAD-S 1.6, learned from r²SCAN without spin, with D3(BJ) added, in 432 relaxations from random starts, short hot dynamics, ligands placed anew and hops of anions. Only forms in which every ligand is whole and bonded to some metal atom or the new centre, and no other metal atom has moved by over 1.6 Å, were counted. Those counts include a deeper search, from new starts and with more moves of anions, for the surface with 1 Si in place of its Ti atom. Molecules' shapes and spins were searched with the learned potential OrbMol-v2. DFT relaxed the lowest one or few of each, and its own lowest is given. A lower form may exist."}, "known_errors": ["This sort of step hasn't been checked against measurements on surfaces.", "A search with twice the effort and another seed led DFT to a form of one of the changed surfaces over 0.1 eV lower in 11 of 46 repeated cases (by up to 1.33 eV). Those repeats were made without any deeper search. On halides, slabs with 1.5 to 2.1 times the atoms changed 12 cases' energies by 0.076 eV on average (2.1% of their mean size), and by at most 0.22. VASP, on the same structures and where it found the same total moments, changed 26 cases' energies by 0.035 eV on average (1.3% of their mean size), and by at most 0.18. A finer k-mesh changed 24 cases' energies by 0.007 eV on average (0.2% of their mean size), and by at most 0.08.", "With two or more ligands on the atom, one search alone can miss a far lower form. ", "Molecules and crystals passed our check of the changes between like cases, against measured or tabulated enthalpies, which include the vibrations that these energies lack. r²SCAN+rVV10's mean errors, with their shares of the enthalpies' mean size, were 0.17 eV (5%) for 19 sublimations of halides, 0.10 eV (9%) for 13 gaseous dimers and adducts, 0.31 eV (33%) for 9 gas reactions that each exchange two to four F for Cl (half of it from InF₃ alone) and 0.33 eV (35%) for 4 reactions that form gaseous acetylacetonates. In the first two groups its values mostly lie above the enthalpies. On r²SCAN+rVV10's structures the four shares were 4, 8, 50 and 52% in HSE06-D3(BJ); 11, 10, 39 and 46% in rev-vdW-DF2; 43, 42, 41 and 53% in RPBE; 4, 5, 35 and 24% in ωB97M-V.", "Energies are electronic ones, extrapolated to no smearing, with no zero-point, thermal or entropy terms and no spin–orbit coupling. They hold for this slab and coverage, and the slab's size wasn't varied for this case.", "These are differences between minima. No barrier was calculated, nor any decomposition of the ligands, and each gas is the one written molecule, though some would condense or form larger ones.", "A conversion counts from the free reagent and the bare surface, so it includes the binding of all that stays. The merely adsorbed reagent may lie far lower, so a negative value doesn't show that the oxide is etched."], "values": [{"quantity": "energy of the conversion", "definition": "[the starting surface] + SiBr₄ → [the surface with 1 Si in place of its Ti atom] + TiBr₄", "eV": {"r²SCAN+rVV10": -0.31, "HSE06-D3(BJ)": -0.04, "rev-vdW-DF2": -0.32, "RPBE": -0.32, "ωB97M-V": -0.09, "r²SCAN+rVV10 in VASP": -0.26}, "agreement": "The 4 methods with dispersion agree on the sign, and span 0.28 eV, or 90% of r²SCAN+rVV10's value. RPBE, without dispersion, has the same sign as r²SCAN+rVV10."}], "states": {"about": "All of these are r²SCAN+rVV10's, unless a key names another method. An atom's number is its place in the cell, and a bonded neighbour is any atom within about 1.3 times the sum of the covalent radii. A slab's gap and edges are those of the whole thin slab at its k-points, surface states and underside included, so they aren't the material's own. Where a molecule has no bound empty level, its LUMO is a state of its box. The dipole is the whole cell's, and is positive where its positive end is on top. Numbers differ from state to state. Positions are those of the reacting atom, its ligands and their bonded neighbours, or of the atoms around a vacancy, with the vacuum along +z.", "each": [{"state": "the starting surface", "formula": "Ti₆₄O₁₂₈", "bonded_neighbours_Å": {"Ti181": "O149 1.77, O189 1.82, O173 1.97, O175 1.97, O164 2.03"}, "bonds_that_tie_it_to_the_surface_Å": {"Ti181": [1.77, 1.82, 1.97, 1.97, 2.03]}, "bader_charges_e": {"Ti181": 2.29}, "gap_eV": {"r²SCAN+rVV10": 2.84, "HSE06-D3(BJ)": 3.98}, "band_edges_from_the_vacuum_eV": {"r²SCAN+rVV10": {"highest_filled": -7.83, "lowest_empty": -4.99}, "HSE06-D3(BJ)": {"highest_filled": -8.55, "lowest_empty": -4.58}}, "dipole_e_Å": 0.01, "positions_Å": "O149 4.03 8.75 16.42; O164 6.37 7.03 17.39; O173 4.08 6.37 18.14; O175 6.32 9.41 18.14; Ti181 4.79 8.19 17.92; O189 3.51 9.14 18.80"}, {"state": "SiBr₄", "formula": "SiBr₄", "bonded_neighbours_Å": {"Si1": "Br4 2.19, Br3 2.19, Br5 2.19, Br2 2.19"}, "bader_charges_e": {"Si1": 2.72, "Br5": -0.68}}, {"state": "the surface with 1 Si in place of its Ti atom", "formula": "Ti₆₃SiO₁₂₈", "other_starts_relaxed_by_dft_lie_higher_by_eV": [0.02], "bonded_neighbours_Å": {"Si192": "O149 1.66, O188 1.69, O164 1.72, O173 1.83, O175 1.83, Ti157 2.76"}, "bonds_that_tie_it_to_the_surface_Å": {"Si192": [1.66, 1.69, 1.72, 1.83, 1.83]}, "bader_charges_e": {"Si192": 3.31}, "gap_eV": {"r²SCAN+rVV10": 2.78, "HSE06-D3(BJ)": 3.93}, "band_edges_from_the_vacuum_eV": {"r²SCAN+rVV10": {"highest_filled": -7.82, "lowest_empty": -5.03}, "HSE06-D3(BJ)": {"highest_filled": -8.56, "lowest_empty": -4.63}}, "dipole_e_Å": -0.04, "positions_Å": "O149 4.09 8.71 16.37; Ti157 2.63 9.78 17.41; O164 6.19 7.16 17.40; O173 4.06 6.51 18.00; O175 6.18 9.39 18.00; O188 3.70 9.00 18.67; Si192 4.84 8.16 17.75"}, {"state": "TiBr₄", "formula": "TiBr₄", "bonded_neighbours_Å": {"Ti1": "Br5 2.32, Br4 2.32, Br2 2.32, Br3 2.32"}, "bader_charges_e": {"Ti1": 1.87, "Br2": -0.47, "Br3": -0.47, "Br4": -0.47, "Br5": -0.47}, "homo_lumo_gap_eV": {"r²SCAN+rVV10": 3.4, "HSE06-D3(BJ)": 4.3}, "positions_Å": "Ti1 7.74 7.34 7.64; Br2 6.14 6.38 6.25; Br3 7.36 9.63 7.79; Br4 7.60 6.39 9.75; Br5 9.85 6.96 6.76"}]}, "run_times": ["r²SCAN+rVV10 relaxation in our DFT code, with the learned potential PET-MAD choosing the steps, 3 runs (192 atoms): 134 to 287 s each on 16 vCPUs (AMD EPYC, Intel Xeon).", "r²SCAN+rVV10 single point in our DFT code, with a search for lower electronic states, 3 runs (192 atoms): 217 to 296 s each on 16 vCPUs (AMD EPYC, Intel Xeon).", "search for low forms with the learned potential PET-MAD and D3(BJ), 4 runs (192 to 195 atoms): 3,041 to 8,271 s each on 16 vCPUs (AMD EPYC, Intel Xeon).", "search for low forms with the learned potential PET-MAD and D3(BJ) (192 atoms): 4,160 s on 32 vCPUs (AMD EPYC).", "rev-vdW-DF2 single point in our DFT code, with a search for lower electronic states, 2 runs (192 atoms): 169 to 201 s each on 16 vCPUs (AMD EPYC).", "RPBE single point in our DFT code, with a search for lower electronic states, 2 runs (192 atoms): 111 to 242 s each on 16 vCPUs (Intel Xeon).", "HSE06-D3(BJ) single point in our DFT code, with a search for lower electronic states (192 atoms): 30 s on one H200.", "ωB97M-V single point in our DFT code, with a search for lower electronic states (192 atoms): 55 s on one H200.", "search for a molecule's low forms with the learned potential OrbMol-v2, 2 runs (5 atoms): 10 s each on 8 vCPUs (AMD EPYC).", "r²SCAN+rVV10 relaxation of a molecule in our DFT code, with the learned potential OrbMol-v2 choosing the steps, 2 runs (5 atoms): 16 to 39 s each on 16 vCPUs (AMD EPYC, Intel Xeon).", "r²SCAN+rVV10 single point of a molecule in our DFT code, with a search for lower electronic states, 2 runs (5 atoms): 37 to 74 s each on 8 vCPUs (AMD EPYC, Intel Xeon).", "rev-vdW-DF2 single point of a molecule in our DFT code, with a search for lower electronic states, 2 runs (5 atoms): 20 to 45 s each on 8 vCPUs (AMD EPYC, Intel Xeon).", "RPBE single point of a molecule in our DFT code, with a search for lower electronic states, 2 runs (5 atoms): 10 to 18 s each on 8 vCPUs (AMD EPYC, Intel Xeon).", "HSE06-D3(BJ) single point of a molecule in our DFT code, with a search for lower electronic states (5 atoms): 11 s on one H200.", "ωB97M-V single point of a molecule in our DFT code, with a search for lower electronic states (5 atoms): 17 s on one H100.", "HSE06-D3(BJ) single point in our DFT code, with a search for lower electronic states (192 atoms): 1,101 s on 16 vCPUs (Intel Xeon).", "a run of our DFT code that needed more memory (192 atoms): 2,074 s on 16 vCPUs (Intel Xeon).", "ωB97M-V single point in our DFT code, with a search for lower electronic states (192 atoms): 2,277 s on 32 vCPUs (Intel Xeon).", "HSE06-D3(BJ) single point of a molecule in our DFT code, with a search for lower electronic states (5 atoms): 21 s on 16 vCPUs (AMD EPYC).", "ωB97M-V single point of a molecule in our DFT code, with a search for lower electronic states (5 atoms): 73 s on 16 vCPUs (Intel Xeon)."]}